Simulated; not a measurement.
{"formula": "Ba4Te3S", "space_group": "Pmmm", "property": "refractive index and optical absorption", "method": {"name": "r²SCAN+rVV10 by independent particles, moved to HSE06's gap, without excitons, local fields, phonons or spin–orbit coupling", "program": "dft", "known_error": "In our tests on 54 crystals with direct gaps over 1.2 eV, it missed the refractive index measured below the gap by 3% on average, while Abbe numbers were about a quarter too high, and absorption near the edge was often only half the measured."}, "notes": ["If p, d or f levels of Te form a band edge, spin–orbit coupling mixes them, which can brighten a weak or forbidden transition, though not one that parity forbids, and can shrink the spread between polarisations.", "The onsets share the error of HSE06's gap. In our tests on 150 semiconductors to which it gave 1 to 4 eV, HSE06 missed the measured gap by 0.3 eV on average, and was up to about 1 eV too narrow in ionic ones.", "The remaining notes are on the crystal's structure and ground state.", "The gap in r²SCAN+rVV10 is typically 20 to 30% too narrow, by our tests.", "With spin–orbit coupling a gap in r²SCAN+rVV10 is usually too narrow, so it needn't be nearer the real one than the gap without."], "caution": "Some of these results are doubtful; see the notes after them.", "structure": {"cell": {"a": 4.831, "b": 6.895, "c": 9.742}, "sites": [["Ba", "1a", 0, 0, 0], ["Ba", "1c", 0, 0, 0.5], ["Ba", "2t", 0.5, 0.5, 0.2701], ["Te", "1e", 0, 0.5, 0], ["Te", "2s", 0.5, 0, 0.2527], ["S", "1g", 0, 0.5, 0.5]], "relaxed_in": "r²SCAN+rVV10", "starting_structure": "a calculated one from the Open Quantum Materials Database"}, "values": {"refractive_index_at_long_wavelengths": 2.29, "electronic_permittivity": 5.24, "refractive_index_at_589_nm": 2.49, "refractive_index_at_589_nm_by_polarisation": {"along a": 2.49, "along b": 2.48, "along c": 2.49}, "birefringence_at_long_wavelengths": 0.006, "birefringence_at_589_nm": 0.012, "abbe_number": null, "onset_of_direct_absorption_at_1_per_μm_eV": 2.61, "onset_above_band_gap_eV": 0.33, "onset_of_direct_absorption_at_10_per_μm_eV": 2.89, "direct_absorption_at_589_nm_per_μm": 0, "efficiency_of_an_ideal_solar_cell_0.5_μm_thick_by_direct_absorption_percent": 9.4}, "ground_state": {"method": "r²SCAN+rVV10", "program": "dft", "energy_above_hull_meV_per_atom": 41, "magnetic_order": "none"}, "notes_on_the_results": {"notes": ["Every transition is moved up by 0.41 eV, which makes the least direct gap 2.28 eV, as in HSE06. That is also its band gap, to within 0.02 eV.", "The transition across r²SCAN+rVV10's least direct gap, at Γ, is forbidden or nearly so: its Kane energy 2|p|²/m is under 0.01 eV. The first transition at that point whose mean Kane energy is 1 eV or more lies 0.35 eV higher.", "Direct absorption that is under 1 per μm, but can still matter in a thick piece, begins at the least direct gap of 2.28 eV.", "Some polarisation reaches 1 per μm at 2.58 eV, and at 2.72 eV all of them do, a spread of 0.14 eV. By axis, it is first reached at 2.58 eV along a, 2.72 eV along b and 2.58 eV along c.", "Up to 9 eV, the mean ε₂, smoothed by 0.1 eV, has a peak of 8.2 at 6.1 eV.", "The mean index rises by 0.2608 from 656 to 486 nm, for an Abbe number of 5.7, which doesn't count, since the crystal absorbs at or near those wavelengths.", "Sunlight (AM1.5G) offers 9.4 mA/cm² above the band gap of 2.27 eV, of which a film 500 nm thick on a mirror, with no reflection at its front, absorbs 5.2. With only the radiative loss of a perfect absorber with that gap, a film's efficiency would be 9.4%.", "Spin–orbit coupling, which is left out, narrows the least direct gap by 0.23 eV, and may move the onsets by as much. The absorption at 589 nm could then be much stronger.", "The remaining notes are on the crystal's structure and ground state.", "The crystal's relaxation began in space group Pmm2 with 8 atoms in the primitive cell, and ended within 0.03 Å of the higher symmetry of space group Pmmm.", "Another structure of this formula, one from Alexandria in space group P2/c, lies 9 meV per atom below the crystal."]}, "run_times": {"this_property": ["HSE06 single point with band energies (8 atoms, 32 k-points, bands at 1 k-point): 18 s on 16 vCPUs (AMD EPYC).", "r²SCAN+rVV10 single point with independent-particle optics (8 atoms, 48 k-points, 24-point k-mesh for the optics, 122 bands, k·p interpolation between the k-points): 58 s on 4 vCPUs (AMD EPYC).", "r²SCAN+rVV10 single point with independent-particle optics (8 atoms, 48 k-points, 1 k-point for the optics, 38 empty bands): 28 s on 4 vCPUs (AMD EPYC).", "Together these used 11 vCPU-minutes."]}}